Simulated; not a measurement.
{"formula": "Zr3Co2Ru", "space_group": "P4/mmm", "property": "magnetic moments under pressure", "method": {"name": "r²SCAN, from cells of slightly less and more volume with the shape and atoms relaxed, at 0 K", "program": "dft", "known_error": "In our tests of r²SCAN on three strongly magnetic metals, the net moment's fall with pressure was within 12% of the measured one in two of them, but three times too small in YFe₂, and in 29 crystals whose d ln m/d ln V was 1 or more, another meta-GGA found no magnetic order in half, and typically differed by a factor of two in the rest."}, "notes": ["The remaining notes are on the crystal's structure and ground state.", "r²SCAN puts the magnetic metals Cr, Fe and Co too low in energy beside many of their compounds, so one that has been made can seem unstable, most of all where that element is among its competing phases.", "r²SCAN can give a metal moments that are too large, or that the real one lacks, and can choose the wrong order."], "structure": {"cell": {"a": 3.223, "c": 9.71}, "sites": [["Zr", "1a", 0, 0, 0], ["Zr", "2g", 0, 0, 0.3303], ["Co", "2h", 0.5, 0.5, 0.1663], ["Ru", "1d", 0.5, 0.5, 0.5]], "relaxed_in": "r²SCAN", "starting_structure": "a calculated one from the Alexandria database"}, "values": {"log_moment_slope_with_log_volume": 1.64, "hydrostatic_bulk_modulus_GPa": 151}, "ground_state": {"method": "r²SCAN", "program": "dft", "energy_above_hull_meV_per_atom": 6, "magnetic_order": "ferromagnetic"}, "notes_on_the_results": {"notes": ["With 2% less and more volume (steps of 0.02 in ln V), and the shape and atoms relaxed, in the same magnetic order, the pressure changes by +3.14 and −2.89 GPa, which is a bulk modulus of 151 GPa. Each 1% of volume changes a by 0.32% and c by 0.35%.", "The integral of the spin density's size, which is 0.69 μB per atom, changes by −3.22% when squeezed and by +3.36% when stretched, so d ln m/d ln V is 1.64. The net moment changes by +0.006 and −0.010 μB per formula unit."]}, "run_times": {"this_property": ["r²SCAN relaxation in a fixed cell, 5 runs (6 atoms, 864 k-points, spin-polarised): from 10 s (4 steps) to 23 s (3 steps) on 16 vCPUs, summing to 87 s."]}}